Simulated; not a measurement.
{"formula": "TlBiCdF6", "space_group": "P-31c", "property": "Bader charges", "method": {"name": "r²SCAN, with Bader's analysis of the density", "program": "our DFT code", "known_error": "In our tests on over 100 crystals, our DFT code's and VASP's mean charges of an element differed by 0.01 e in the median, and by about 0.3 e at most, in perchlorates, where our DFT code's match a calculation with all the electrons."}, "notes": ["A Bader charge is not an oxidation state: in a salt it's usually smaller, and in an alloy it also counts how the atoms share the space.", "Our own script averages the atoms' charges, and gives any maximum of the density on a bond between two like atoms of a non-metal or metalloid to those atoms.", "The values leave out spin–orbit coupling.", "The remaining notes are on the crystal's structure and ground state.", "Without spin–orbit coupling, the gap in r²SCAN of a compound of Pb, Bi or Po can be far wider than the real one, as it is in PbTe and Bi₂Te₃.", "With spin–orbit coupling a gap in r²SCAN is usually too narrow, so it needn't be nearer the real one than the gap without."], "values": {"mean_charges_e": {"Tl": 0.91, "Bi": 2.23, "Cd": 1.5, "F": -0.77}, "mean_basin_volumes_Å3": {"Tl": 32.8, "Bi": 18.4, "Cd": 15.0, "F": 18.0}}, "structure": {"cell": {"a": 6.165, "c": 10.952}, "sites": [["Tl", "2b", 0, 0, 0], ["Bi", "2c", "1/3", "2/3", 0.25], ["Cd", "2d", "2/3", "1/3", 0.25], ["F", "12i", 0.0038, 0.3775, 0.6441]], "relaxed_in": "r²SCAN", "starting_structure": "a calculated one from the Alexandria database"}, "ground_state": {"method": "r²SCAN", "program": "our DFT code", "energy_above_hull_meV_per_atom": 95, "magnetic_order": "none"}, "notes_on_the_results": {"notes": ["The basins leave out 3% of the cell, where the density is under 0.001 electrons per bohr³."]}, "run_times": {"this_property": ["Our DFT code, r²SCAN single point with Bader charges (18 atoms, 144 k-points): 32 s on 4 vCPUs (Intel Xeon)."]}}